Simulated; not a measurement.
{"formula": "CaPd2In2", "space_group": "P2_1/m", "property": "plasma frequency and Fermi velocity", "method": {"name": "r²SCAN", "program": "The DFT code and BoltzTraP2 26.3.1", "known_error": "In our tests on 28 metals, its plasma frequencies missed the measured ones by 13% in the median and were mostly too high, most of all in the magnets Fe and FeSn, at 1.7 and 2.6 times the measured."}, "notes": ["BoltzTraP2 interpolated the bands from 2024 irreducible k-points. The sums over the Fermi surface are at 300 K, without spin–orbit coupling. The plasma frequency is Drude's, unscreened. All electrons are taken to have one mean free path λ, which isn't calculated. Correlations that make electrons heavier are left out."], "values": {"plasma_frequency_eV": 4.78, "rms_fermi_velocity_1e5_m_per_s": 6.73, "resistivity_times_mean_free_path_1e-16_ohm_m2": 15.0, "lowest_plasma_frequency_eV": 3.65, "highest_plasma_frequency_eV": 5.6, "resistivity_times_mean_free_path_along_best_axis_1e-16_ohm_m2": 10.9, "resistivity_times_mean_free_path_along_worst_axis_1e-16_ohm_m2": 25.9}, "structure": {"cell": {"a": 5.218, "b": 4.721, "c": 9.043, "beta": 103.09}, "sites": [["Ca", "2e", 0.1889, 0.25, 0.2656], ["Pd", "2e", 0.1203, 0.25, 0.9111], ["Pd", "2e", 0.6892, 0.25, 0.5216], ["In", "2e", 0.2355, 0.25, 0.6304], ["In", "2e", 0.6473, 0.25, 0.9641]], "relaxed_in": "r²SCAN", "starting_structure": "a calculated one from the Alexandria database"}, "ground_state": {"method": "r²SCAN", "program": "dft", "energy_above_hull_meV_per_atom": 45, "magnetic_order": "none"}, "notes_on_the_results": {"notes": ["The plasma frequency is 5.60 eV at 5° from a, 4.88 along b and 3.65 at 5° from the normal to the ab plane, with a root mean square of 4.78. On their own k-mesh, these sums have 0.42 states per eV and atom at the Fermi level.", "The resistivity times λ is 10.9 × 10⁻¹⁶ Ω m² at 5° from a, 14.3 along b and 25.9 at 5° from the normal to the ab plane, with a harmonic mean of 15.0."]}, "run_times": {"this_property": ["r²SCAN single point with band energies, 8 runs (10 atoms, 240 k-points): from 13 s (bands at 102 k-points) to 34 s (bands at 1,012 k-points) on 16 vCPUs (AMD EPYC), summing to 2.9 min.", "BoltzTraP2, band interpolation and Boltzmann transport, 4 runs (10 atoms, 7 bands): from 7 s (102 irreducible k-points) to 28 s (2,024 irreducible k-points) on 4 vCPUs (AMD EPYC), summing to 54 s.", "Together these used 51 vCPU-minutes."]}}